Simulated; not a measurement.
{"formula": "La2Rh3CuGe4", "space_group": "P-4m2", "property": "Bader charges", "method": {"name": "r²SCAN, with Bader's analysis of the density", "program": "our DFT code", "known_error": "In our tests on over 100 crystals, our DFT code's and VASP's mean charges of an element differed by 0.01 e in the median, and by about 0.3 e at most, in perchlorates, where our DFT code's match a calculation with all the electrons."}, "notes": ["Sites are numbered by element in the order of the structure's list, and are given only where an element's atoms differ by 0.05 e or more.", "A Bader charge is not an oxidation state: in a salt it's usually smaller, and in an alloy it also counts how the atoms share the space.", "Our own script averages the atoms' charges, and gives any maximum of the density on a bond between two like atoms of a non-metal or metalloid to those atoms.", "Electrons between the atoms, as in an electride, count as an atom's unless the density has a maximum there."], "values": {"mean_charges_e": {"La": 1.59, "Rh": -0.88, "Cu": -0.13, "Ge": -0.1}, "charges_of_unlike_sites_e": {"Rh1": -0.76, "Rh2": -0.94, "Ge1": 0.03, "Ge2": 0.03, "Ge3": -0.24}, "mean_basin_volumes_Å3": {"La": 21.0, "Rh": 20.2, "Cu": 14.8, "Ge": 17.2}}, "structure": {"cell": {"a": 4.346, "c": 9.867}, "sites": [["La", "2g", 0, 0.5, 0.2515], ["Rh", "1a", 0, 0, 0], ["Rh", "2g", 0, 0.5, 0.6237], ["Cu", "1b", 0.5, 0.5, 0], ["Ge", "1c", 0.5, 0.5, 0.5], ["Ge", "1d", 0, 0, 0.5], ["Ge", "2g", 0, 0.5, 0.8734]], "relaxed_in": "r²SCAN", "starting_structure": "a calculated one from the Alexandria database"}, "ground_state": {"method": "r²SCAN", "program": "our DFT code", "energy_above_hull_meV_per_atom": 63, "magnetic_order": "none"}, "run_times": {"this_property": ["Our DFT code, r²SCAN single point with Bader charges (10 atoms, 486 k-points): 57 s on 4 vCPUs (Intel Xeon)."]}}